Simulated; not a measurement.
{"film": "amorphous InGaZnO₄ of low density (5.24 g/cm³)", "defect": "an oxygen vacancy", "method": "Plane-wave PAW DFT in VASP 6.6.1, with the potentials In_d, Ga_d_GW, Zn, O and H, at 450 eV, in a periodic amorphous cell of about 72 metal atoms, made self-consistent at the one k-point (¼, ¼, ¼). Each run begins with a rough one in PBEsol, which in a charged cell gives a BRMIX warning, as it starts from neutral atoms. Every run is a single point at a structure that r²SCAN relaxed in our DFT code, in a cell that a learned potential had quenched. A defect's structure is a minimum from a search about one site. It needn't be the lowest there, nor its charge the stable one. The cell has one defect for about 100 O, and a uniform background cancels any charge. Its O are matched to the perfect film's by the least movement, which also names any vacant site, and a distance from the defect is from the nearest of that site and its H. r²SCAN and LAK are meta-GGAs, and HSE06 is a screened hybrid. A hyperfine coupling, as ESR or ENDOR sees it, is between the cell's one unpaired electron and a nucleus, with the atoms at rest, scalar relativity and no spin–orbit coupling. It has an isotropic (Fermi contact) part and a dipolar one, and its principal values include both. The core's polarisation is included for O, and left out for the metals. The nuclear g-factors are 5.586 for ¹H, −0.758 for ¹⁷O, 1.231 for ¹¹⁵In, 1.344 for ⁶⁹Ga and 0.350 for ⁶⁷Zn, from PySCF's table. An atom's spin is that within its own sphere, so the atoms' spins add up to less than one, and H's small sphere holds only about 37% of a neutral H atom's. The spread is the share of the atoms over which the spin lies, by the participation ratio of their spins' sizes. The pattern's standard deviation is that in field of all the ESR lines together, resolved splittings included, from the couplings of all the cell's In, Ga and H, taken as those isotopes, over all directions, at a g of 2 and in a much greater field. It isn't one line's width, and where one nucleus gives most of it, ESR may see separate lines. In, Ga and Zn count as bonded to O within 2.65, 2.35 and 2.5 Å, and to H within 2.45, 2.2 and 2.25, and H to O within 1.3.", "film's_making": "The film is modelled by 8 cubic, periodic and stoichiometric cells of 168 atoms, with no surface and no hydrogen of their own. A learned potential cooled each from a melt, at 10 K/ps from 1,900 to 700 K, in a swollen box that it then released, which left it less dense, with wider voids. r²SCAN relaxed the cells to zero pressure, though a cube keeps a shear stress of about 1 GPa, and aged them: it put a vacancy (neutral, and +2) or a proton at each O, or a hydride beside each metal atom, relaxed, undid that and relaxed again, and kept any form that was over 0.04 eV lower with no O–O or metal–metal bond. A wider search can still find lower ones. A sputtered or ALD film isn't made so, and its structure may differ.", "known_errors": "Such a form is almost never the stable one, and many sites have none. Of about 2,100, 99% lay over the mean of the two neighbouring charges in HSE06, and a neutral H atom by 1.7 to 3.2 eV. In eight small radicals in r²SCAN, each element's largest principal values were on average within 3% of those of PySCF with all electrons. In another, whose spin lies in a p orbital of O, r²SCAN's isotropic part there was 50% too large, and HSE06's 4%. At a Zn with spin in its d shell, the core's term that is left out can exceed the isotropic coupling. In six defects' cells in r²SCAN, four k-points moved the largest isotropic coupling by at most 3%, though in three the gap closed, so a larger cell, which wasn't tried, might not hold the electron so. LAK's and HSE06's values are at r²SCAN's structure, and would differ at their own. No second code has repeated a film.", "lab_check": "Against the largest principal values at ten nuclei, of interstitial Zn in ZnSe, H in CaF₂, muonium in MgO and the radicals ZnH, GaO and InO, HSE06's median miss was 5%, with eight within 30%, which passes our bars of 15% and three quarters. r²SCAN's was 5%, and LAK's 6%. But the only Ga and In among them, in GaO and InO, were 46 and 68% too small in HSE06, 30 and 44% in r²SCAN, and 10 and 12% in LAK. We found no measured coupling of a vacancy, or in a film.", "series": "Hyperfine couplings: oxygen vacancies in amorphous InGaZnO₄ of low density (5.24 g/cm³)", "cell": {"name": "cell 1, site 125", "atoms_with_no_defect": "In24 Ga24 Zn24 O96", "side_Å": 13.43, "film's_density_g/cm³": 5.24}, "charge": "+1", "metals_about_the_vacant_site_in_the_perfect_film": "GaZn2", "atoms_within_4_Å_of_the_defect_or_described_below,_by_their_numbers_in_this_cell,_xyz_in_Å": "the vacant site: 0.00 0.00 0.00; Ga 44: 0.89 1.47 -0.73; Zn 56: 0.55 -2.07 0.82; Zn 62: -2.09 -0.74 -0.72; O 100: -0.89 -2.28 -0.49; O 102: -1.26 -0.42 -2.43; O 159: 1.55 2.25 0.77; Zn 66: -0.02 -1.98 -2.32; O 136: -0.24 2.47 -1.82; O 114: 1.41 -0.71 -2.83; O 112: 2.70 1.46 -1.45; O 111: 2.04 -2.73 -0.11; O 156: -0.22 -2.38 2.44; O 108: -3.53 -0.16 0.25; In 8: -0.06 1.03 -3.53; O 154: -2.13 0.02 3.10; Zn 68: 3.21 -0.41 -1.94; Ga 27: 0.94 3.13 2.21; In 23: 3.44 2.39 -3.30; Ga 34: -0.50 4.33 -1.90; In 2: 1.47 -4.53 -1.02", "electrons": "one more than O²⁻, OH⁻, H⁻ and H₂ need", "spin's_spread": {"r²SCAN": 0.027, "LAK": 0.029, "HSE06": 0.024}, "atom_with_the_most_spin_in_its_sphere": {"r²SCAN": "Ga 44", "LAK": "Ga 44", "HSE06": "Ga 44"}, "nuclei,_which_are_any_H_and_the_atoms_with_the_most_spin_or_contact_density": [{"nucleus": "⁶⁹Ga of atom 44", "neighbours": "O at 1.82, 1.86 and 1.94 Å; nearest metal Zn at 2.83 Å", "from_the_defect_Å": 1.87, "in_the_perfect_film": "O at 1.80, 1.81, 1.87 and 1.94 Å; nearest metal Zn at 2.84 Å", "moved_from_there_Å": 0.13, "spin_in_s,_p_and_d": {"r²SCAN": "0.142 0.117 0.003", "LAK": "0.144 0.111 0.002", "HSE06": "0.148 0.119 0.006"}, "isotropic_coupling_MHz": {"r²SCAN": 2786, "LAK": 2852, "HSE06": 2855}, "principal_values_MHz": {"r²SCAN": [2713, 2715, 2931], "LAK": [2776, 2778, 3002], "HSE06": [2779, 2781, 3005]}}, {"nucleus": "¹⁷O of atom 159", "neighbours_(and_how_many_O_each_metal_has)": "Ga at 1.79 Å (4 O), Ga at 1.82 Å (3 O), Zn at 1.96 Å (4 O)", "from_the_defect_Å": 2.84, "in_the_perfect_film": "Ga at 1.77 Å (4 O), Ga at 1.80 Å (4 O), Zn at 1.94 Å (4 O)", "moved_from_there_Å": 0.12, "spin_in_s,_p_and_d": {"r²SCAN": "0.007 0.048 0.000", "LAK": "0.008 0.055 0.000", "HSE06": "0.008 0.047 0.000"}, "isotropic_coupling_MHz": {"r²SCAN": -67.0, "LAK": -69.4, "HSE06": -66.5}, "principal_values_MHz": {"r²SCAN": [-56.6, -57.0, -87.4], "LAK": [-58.9, -59.0, -90.4], "HSE06": [-56.2, -56.7, -86.5]}}, {"nucleus": "¹⁷O of atom 136", "neighbours_(and_how_many_O_each_metal_has)": "Ga at 1.86 Å (3 O), Ga at 1.88 Å (4 O), In at 2.24 Å (6 O)", "from_the_defect_Å": 3.08, "in_the_perfect_film": "Ga at 1.87 Å (4 O), Ga at 1.90 Å (4 O), In at 2.23 Å (6 O)", "moved_from_there_Å": 0.1, "spin_in_s,_p_and_d": {"r²SCAN": "0.009 0.042 0.000", "LAK": "0.009 0.046 0.000", "HSE06": "0.010 0.041 0.000"}, "isotropic_coupling_MHz": {"r²SCAN": -86, "LAK": -86, "HSE06": -88}, "principal_values_MHz": {"r²SCAN": [-76, -77, -103], "LAK": [-77, -77, -103], "HSE06": [-79, -80, -106]}}, {"nucleus": "⁶⁹Ga of atom 34", "neighbours": "O at 1.82, 1.84, 1.87 and 1.88 Å; nearest metal Ga at 3.08 Å", "from_the_defect_Å": 4.75, "in_the_perfect_film": "O at 1.82, 1.83, 1.88 and 1.90 Å; nearest metal Ga at 3.07 Å", "moved_from_there_Å": 0.07, "spin_in_s,_p_and_d": {"r²SCAN": "0.006 0.006 0.001", "LAK": "0.006 0.006 0.001", "HSE06": "0.006 0.006 0.001"}, "isotropic_coupling_MHz": {"r²SCAN": 117, "LAK": 107, "HSE06": 109}, "principal_values_MHz": {"r²SCAN": [113, 113, 126], "LAK": [102, 102, 116], "HSE06": [104, 105, 118]}}, {"nucleus": "¹¹⁵In of atom 23", "neighbours": "O at 2.12, 2.13, 2.14, 2.17 and 2.20 Å; nearest metal Zn at 3.12 Å", "from_the_defect_Å": 5.33, "in_the_perfect_film": "O at 2.11, 2.12, 2.14, 2.17 and 2.22 Å; nearest metal Zn at 3.12 Å", "moved_from_there_Å": 0.11, "spin_in_s,_p_and_d": {"r²SCAN": "0.005 0.001 0.001", "LAK": "0.005 0.001 0.000", "HSE06": "0.005 0.001 0.001"}, "isotropic_coupling_MHz": {"r²SCAN": 157, "LAK": 129, "HSE06": 137}, "principal_values_MHz": {"r²SCAN": [155, 155, 161], "LAK": [127, 127, 133], "HSE06": [135, 136, 141]}}, {"nucleus": "¹¹⁵In of atom 2", "neighbours": "O at 2.04, 2.09, 2.10 and 2.10 Å; nearest metal Zn at 3.21 Å", "from_the_defect_Å": 4.87, "in_the_perfect_film": "O at 2.10, 2.12, 2.12, 2.22 and 2.25 Å; nearest metal Zn at 3.04 Å", "moved_from_there_Å": 0.41, "spin_in_s,_p_and_d": {"r²SCAN": "0.002 0.001 0.000", "LAK": "0.002 0.001 0.000", "HSE06": "0.001 0.000 0.000"}, "isotropic_coupling_MHz": {"r²SCAN": 53.0, "LAK": 46.2, "HSE06": 40.8}, "principal_values_MHz": {"r²SCAN": [52.2, 52.5, 54.3], "LAK": [45.2, 45.5, 47.7], "HSE06": [40.0, 40.3, 42.0]}}], "ESR_pattern's_standard_deviation_mT": {"whole": {"r²SCAN": 113.0, "LAK": 115.1, "HSE06": 115.3}, "without_the_nucleus_that_adds_most": {"r²SCAN": 18.9, "LAK": 15.6, "HSE06": 16.7}}, "run_times": ["r²SCAN single point with spin, and hyperfine couplings, in VASP (167 atoms): 1,402 s on 16 vCPUs (AMD EPYC).", "LAK single point with spin, and hyperfine couplings, in VASP (167 atoms): 3,414 s on 16 vCPUs (AMD EPYC).", "HSE06 single point with spin, and hyperfine couplings, in VASP (167 atoms): 3,710 s on 32 vCPUs (AMD EPYC)."]}